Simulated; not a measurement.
{"formula": "La3Pd3Ga8", "space_group": "Immm", "property": "electric field gradients and quadrupole couplings", "method": {"name": "r²SCAN", "program": "our DFT code", "known_error": "In our tests on 74 crystals, 83 quadrupole couplings of various elements lay typically 10% from the measured ones, and within 25% four times in five, though small ones can be far off."}, "notes": ["The gradients are for atoms at rest. Vzz is the tensor's principal value of largest size. A coupling is the size of eQVzz/h, for the isotope's tabulated quadrupole moment Q (Stone, IAEA, INDC(NDS)-0833, 2021). A site's number counts its element's sites in the structure's order."], "caution": "Some of these results are doubtful; see the notes after them.", "structure": {"cell": {"a": 4.352, "b": 9.93, "c": 12.695}, "sites": [["La", "2a", 0, 0, 0], ["La", "4i", 0, 0, 0.3181], ["Pd", "2d", 0.5, 0, 0.5], ["Pd", "4h", 0, 0.2202, 0.5], ["Ga", "8l", 0, 0.2786, 0.1281], ["Ga", "8l", 0, 0.3671, 0.3327]], "relaxed_in": "r²SCAN", "starting_structure": "a calculated one from the Alexandria database"}, "values": {"sites": {"La1": {"Vzz_1e21_V_per_m2": 3.59, "asymmetry": 0.26, "isotope": "139La", "quadrupole_coupling_size_MHz": 17.9, "highest_NQR_line_MHz": 3.81}, "La2": {"Vzz_1e21_V_per_m2": 6.02, "asymmetry": 0.33, "isotope": "139La", "quadrupole_coupling_size_MHz": 30.0, "highest_NQR_line_MHz": 6.36}, "Pd1": {"Vzz_1e21_V_per_m2": -5.04, "asymmetry": 0.46, "isotope": "105Pd", "quadrupole_coupling_size_MHz": 80.4, "highest_NQR_line_MHz": 23.2}, "Pd2": {"Vzz_1e21_V_per_m2": 2.88, "asymmetry": 0.09, "isotope": "105Pd", "quadrupole_coupling_size_MHz": 46.0, "highest_NQR_line_MHz": 13.8}, "Ga1": {"Vzz_1e21_V_per_m2": 4.1, "asymmetry": 0.84, "Vzz_axis": "at 75° to its shortest bond (to Ga)", "isotope": "69Ga", "quadrupole_coupling_size_MHz": 16.9, "highest_NQR_line_MHz": 9.41}, "Ga2": {"Vzz_1e21_V_per_m2": 3.73, "asymmetry": 0.53, "Vzz_axis": "at 84° to its shortest bond (to Pd)", "isotope": "69Ga", "quadrupole_coupling_size_MHz": 15.4, "highest_NQR_line_MHz": 8.08}}}, "ground_state": {"method": "r²SCAN", "program": "our DFT code", "energy_above_hull_meV_per_atom": 61, "magnetic_order": "none"}, "notes_on_the_results": {"notes": ["By Löwdin's projections, Ga1's p orbital along the axis of Vzz holds 0.68 electrons, and the two across it 0.77 each on average; Ga2's p orbital along the axis of Vzz holds 0.69 electrons, and the two across it 0.76 each on average. These counts move charge from anions to cations, so they compare only between sites with like neighbours, and to about 0.03 electron. In our tests an imbalance of under 0.2 electron followed the gradient poorly.", "The gradient at Pd1 and Pd2 is what is left of large parts that cancel. In our repeats of gradients over 0.3 × 10²¹ V/m² that passed our other checks, our DFT code's and VASP's sizes differed by over a quarter at 3 of 36 sites of Pd and 12 of 55 of Pt.", "At La1, La2, Pd1 and Pd2, a coarser mesh of k-points may change the gradient by up to a quarter, or by 0.04 × 10²¹ V/m² where it is small.", "Where the asymmetry is near 1, Vzz's sign and axis say little."]}, "run_times": {"this_property": ["Our DFT code, r²SCAN single point with electric field gradients, 2 runs (14 atoms): 13 s (324 k-points) and 22 s (675 k-points) on 16 vCPUs (AMD EPYC).", "Our DFT code, r²SCAN single point (14 atoms, 324 k-points): 24 s on 16 vCPUs (Intel Xeon).", "Together these used 16 vCPU-minutes."]}}